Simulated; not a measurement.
{"material": "amorphous SiO₂/largely crystalline HfO₂ with an oxide layer of 75% Rb and 25% Ti", "family": "dipole layers between amorphous silica and largely crystalline hafnia", "design": {"dopant": "Ti", "codopant": "Rb", "share": 75}, "added_cations_1e14_per_cm2": {"Rb": 5.44, "Ti": 1.81}, "method": "Learned potentials made this structure. NEP89 quenched the two films, and PET-MAD relaxed them, and then, with every mass set to 25 u, melted the middle of the stack at 5000 K, held it at 3200 K for 4.5 ps, cooled it to 1400 K in 9 ps and then to 100 K, and relaxed it. r²SCAN at 500 eV (PAW, Γ point, dipole correction) then relaxed it for up to 12 steps, towards 0.12 eV/Å. Atoms tagged 0 stayed where the potentials put them, and those tagged 2 moved as one body. The undoped stacks' and crystalline oxides' values were calculated beforehand in the DFT code, with the same PAW files. A threshold shift is the vacuum step of a blank, which is the same stack with a layer of HfO₂, less this stack's.", "check_against_measurements": "This method missed its check: for six elements, differences between mean shifts were 0.32 V off, where 0.25 was allowed and predicting no change gives 0.44. That supports a large change's direction, and not its size. The other quantities are unchecked. No measured shift was compared for Rb. Measured with Ti alone, in other stacks: about +0.25 V for 1 nm of its oxide (Maeng et al., Applied Physics Letters 96, 082905, 2010).", "limits": "There is no silicon channel, gate metal or fixed charge, and the layer was put at the interface by hand. The potentials have no explicit long-range electrostatics. PET-MAD's energies favour large dipoles more than r²SCAN's do, so it probably exaggerates differences between layers. The slab's free faces can set its gap. The melt's height is fixed by an assumed volume for each oxide, which the added thickness mostly repeats.", "note": "This is one small glass. Its step scatters from glass to glass by 0.6 to 1.2 V, depending on the layer, so only the mean of many is a prediction. A state's shares are as the DFT code divides it among the atoms, and another division would give other shares.", "zero_of_the_shifts": "The blank only adds HfO₂ to HfO₂, which should shift nothing, yet its vacuum step lies 0.26 ± 0.05 V from that of the stack with no layer, for an unknown cause. So the zero of these shifts is unsure by about that much, and those from the blank were mostly more negative than the measured ones.", "threshold_shift_of_all_cells_V": {"mean": -1.564, "standard_error": 0.106, "cells": 126, "mean_from_the_stack_with_no_layer": -1.302}, "r2SCAN": {"vacuum_step_hafnia_less_silica_eV": 0.567, "slab_gap_eV": 2.363, "highest_filled_state_shares": {"O": 0.95, "Si": 0.0, "Hf": 0.05, "Rb": 0.0, "Ti": 0.0}, "lowest_empty_state_shares": {"O": 0.19, "Si": 0.02, "Hf": 0.0, "Rb": 0.0, "Ti": 0.79}, "threshold_shift_V": -2.151, "largest_force_left_eV_per_angstrom": 0.093, "dopants": {"Rb": {"effective_coordination_number": 5.38, "oxygen_bond_angstrom": 2.896, "share_of_its_oxygens_on_Si": 0.56, "share_of_its_oxygens_on_Hf": 0.48}, "Ti": {"effective_coordination_number": 3.94, "oxygen_bond_angstrom": 1.876, "share_of_its_oxygens_on_Si": 0.44, "share_of_its_oxygens_on_Hf": 0.56}}, "Si_O_Si_bridges": 43, "oxygens_on_one_Si": 9, "O_O_bonds": 0}, "structure_from_the_learned_potentials": {"cell_angstrom": [10.5, 10.5, 29.0], "elements": "O O Si O O O O Si O O O Si O O O Si O Si Si O O O O O O O Si O Si Si O O O Si O O Si O Si O Si O O O O Si O O Si O Si O O O O Si O O Si O O Si Si O O Si Si O Si Si O O O Hf O Hf O Hf Hf Hf Hf Hf O O O O O Hf O O O O O O O Hf O Hf O Hf O Hf O O Hf O Hf O Hf O O O Hf O O O O Hf O O O O O Hf O Hf Hf O O O Hf O Hf O O O O Hf O Hf O O O O O Rb Rb Ti Ti Rb O Rb Rb O O O Rb O O", "tags": "011101100111100111110100110110010101000001100110000011000111101100001101111222121222221211121211222122211122121111222122121211211211111122222121111111111111111", "positions_angstrom": [[8.967, 6.445, 8.143], [10.06, 10.4, 13.261], [2.108, 2.714, 11.633], [5.043, 6.821, 9.645], [9.405, 0.626, 8.03], [8.588, 5.738, 12.667], [8.159, 3.212, 11.88], [9.169, 3.607, 6.275], [5.308, 5.463, 5.316], [6.51, 0.702, 15.416], [5.707, 7.545, 11.973], [8.124, 4.748, 11.424], [4.541, 10.466, 11.563], [7.286, 8.563, 7.907], [1.901, 3.538, 7.556], [0.487, 0.394, 12.132], [8.577, 0.994, 10.468], [2.049, 4.359, 8.968], [9.54, 0.058, 9.556], [2.855, 9.603, 9.753], [4.008, 9.13, 7.396], [3.634, 4.738, 9.131], [6.119, 5.39, 7.748], [0.86, 5.498, 8.817], [2.832, 1.577, 10.755], [0.064, 7.217, 13.611], [3.455, 10.267, 8.392], [9.233, 4.92, 10.268], [2.987, 0.001, 11.11], [6.698, 5.622, 6.197], [3.082, 10.198, 5.234], [0.36, 0.165, 10.487], [2.336, 0.606, 7.568], [9.135, 7.231, 13.04], [7.866, 4.524, 5.849], [0.765, 2.041, 12.258], [9.377, 0.523, 6.403], [7.292, 7.122, 5.841], [1.704, 3.716, 5.954], [3.676, 7.601, 5.101], [1.979, 0.696, 5.973], [1.991, 10.115, 12.303], [7.229, 0.946, 12.869], [3.804, 6.419, 7.28], [4.608, 0.813, 8.914], [4.097, 3.427, 14.159], [6.572, 9.832, 10.56], [8.884, 2.026, 5.95], [8.414, 7.812, 8.818], [9.402, 3.874, 7.86], [4.685, 5.792, 8.472], [0.396, 0.261, 5.825], [1.731, 3.816, 10.484], [2.924, 3.276, 12.914], [2.661, 4.949, 5.391], [9.754, 5.168, 8.765], [0.123, 4.007, 5.592], [6.614, 5.186, 11.024], [7.574, 1.751, 11.471], [7.25, 1.685, 19.981], [7.674, 7.32, 10.177], [7.172, 8.71, 6.273], [6.737, 1.842, 14.302], [6.186, 1.946, 10.633], [8.358, 9.813, 5.904], [4.127, 9.036, 5.78], [3.829, 6.07, 5.698], [2.122, 2.226, 5.397], [6.264, 6.754, 10.701], [5.506, 0.516, 10.288], [5.762, 9.239, 5.607], [9.447, 8.93, 9.337], [0.292, 6.875, 20.154], [7.306, 3.12, 18.518], [3.753, 4.527, 20.258], [3.8, 9.418, 22.365], [0.298, 5.536, 23.845], [2.047, 1.581, 23.468], [5.539, 9.549, 15.995], [7.295, 4.174, 22.375], [7.518, 8.456, 18.436], [2.048, 6.833, 23.473], [9.038, 5.584, 21.893], [7.3, 7.981, 23.899], [9.036, 0.333, 21.881], [0.298, 7.979, 23.895], [5.685, 1.912, 17.966], [0.297, 4.17, 22.37], [7.096, 8.403, 16.476], [3.744, 9.671, 20.18], [9.046, 4.414, 18.224], [5.551, 8.303, 22.084], [7.137, 6.858, 19.632], [2.047, 5.583, 21.889], [9.191, 7.195, 18.201], [3.56, 8.581, 18.329], [7.295, 2.728, 23.897], [7.297, 9.42, 22.365], [9.044, 3.057, 22.081], [9.02, 5.772, 19.721], [9.047, 8.303, 22.081], [0.296, 9.418, 22.366], [7.292, 0.286, 23.839], [1.617, 4.595, 18.144], [0.284, 8.343, 18.793], [0.26, 9.683, 20.3], [9.043, 1.583, 23.467], [5.546, 3.057, 22.083], [5.529, 0.551, 19.67], [5.549, 5.585, 21.891], [5.6, 9.516, 18.271], [7.366, 9.668, 20.181], [0.268, 3.168, 18.605], [5.322, 2.442, 13.746], [3.799, 0.284, 23.838], [2.049, 3.054, 22.078], [0.298, 2.727, 23.89], [2.026, 0.623, 19.711], [5.545, 0.334, 21.879], [3.798, 7.978, 23.895], [5.967, 4.621, 18.037], [2.048, 8.304, 22.081], [7.331, 4.339, 20.24], [5.549, 6.832, 23.477], [1.915, 7.262, 18.232], [5.506, 5.521, 19.742], [5.546, 1.579, 23.468], [0.257, 4.381, 20.261], [4.1, 6.884, 19.287], [0.29, 0.286, 23.838], [9.034, 0.593, 19.772], [1.843, 1.932, 17.91], [2.065, 5.714, 19.688], [1.821, 9.73, 18.246], [7.812, 2.885, 14.8], [3.778, 1.582, 19.437], [7.294, 5.537, 23.855], [9.046, 6.834, 23.477], [3.794, 2.726, 23.897], [3.798, 4.17, 22.372], [2.045, 0.331, 21.885], [0.309, 1.707, 20.036], [3.798, 5.536, 23.847], [9.05, 1.94, 18.15], [5.441, 9.259, 13.946], [9.188, 0.29, 15.761], [3.109, 6.288, 12.19], [6.376, 9.206, 12.472], [3.743, 1.922, 17.312], [1.874, 9.212, 14.911], [9.165, 9.702, 18.278], [3.517, 5.574, 16.536], [6.868, 5.536, 15.42], [4.061, 8.214, 16.444], [3.883, 0.319, 16.68], [8.05, 8.366, 12.982], [10.335, 3.638, 14.395], [3.578, 2.906, 15.663], [4.437, 4.965, 14.163]]}, "structure_after_r2SCAN": {"cell_angstrom": [10.5, 10.5, 29.0], "elements": "O O Si O O O O Si O O O Si O O O Si O Si Si O O O O O O O Si O Si Si O O O Si O O Si O Si O Si O O O O Si O O Si O Si O O O O Si O O Si O O Si Si O O Si Si O Si Si O O O Hf O Hf O Hf Hf Hf Hf Hf O O O O O Hf O O O O O O O Hf O Hf O Hf O Hf O O Hf O Hf O Hf O O O Hf O O O O Hf O O O O O Hf O Hf Hf O O O Hf O Hf O O O O Hf O Hf O O O O O Rb Rb Ti Ti Rb O Rb Rb O O O Rb O O", "tags": "011101100111100111110100110110010101000001100110000011000111101100001101111222121222221211121211222122211122121111222122121211211211111122222121111111111111111", "positions_angstrom": [[8.967, 6.445, 8.143], [9.933, 10.346, 13.051], [2.006, 2.749, 11.587], [5.049, 6.847, 9.609], [9.405, 0.626, 8.03], [8.527, 5.744, 12.634], [8.174, 3.203, 11.85], [9.169, 3.607, 6.275], [5.308, 5.463, 5.316], [6.126, 0.788, 15.257], [5.694, 7.5, 11.947], [8.107, 4.738, 11.397], [4.556, 10.484, 11.521], [7.286, 8.563, 7.907], [1.901, 3.538, 7.556], [0.46, 0.384, 12.038], [8.6, 0.95, 10.499], [2.038, 4.363, 8.953], [9.547, 0.047, 9.542], [2.857, 9.63, 9.761], [4.008, 9.13, 7.396], [3.62, 4.746, 9.134], [6.119, 5.39, 7.748], [0.86, 5.498, 8.817], [2.849, 1.622, 10.809], [0.022, 7.23, 13.526], [3.455, 10.267, 8.392], [9.236, 4.926, 10.264], [2.995, 0.044, 11.116], [6.698, 5.622, 6.197], [3.082, 10.198, 5.234], [0.413, 0.189, 10.385], [2.336, 0.606, 7.568], [9.067, 7.233, 13.027], [7.866, 4.524, 5.849], [0.7, 2.019, 12.22], [9.377, 0.523, 6.403], [7.292, 7.122, 5.841], [1.704, 3.716, 5.954], [3.676, 7.601, 5.101], [1.979, 0.696, 5.973], [1.968, 10.133, 12.278], [7.108, 0.998, 12.838], [3.804, 6.419, 7.28], [4.608, 0.813, 8.914], [3.914, 3.561, 14.003], [6.57, 9.805, 10.508], [8.884, 2.026, 5.95], [8.414, 7.812, 8.818], [9.402, 3.874, 7.86], [4.685, 5.792, 8.472], [0.396, 0.261, 5.825], [1.6, 3.737, 10.372], [2.718, 3.502, 12.803], [2.661, 4.949, 5.391], [9.754, 5.168, 8.765], [0.123, 4.007, 5.592], [6.606, 5.155, 10.949], [7.577, 1.745, 11.455], [6.761, 1.774, 19.657], [7.673, 7.319, 10.174], [7.172, 8.71, 6.273], [6.44, 1.933, 14.181], [6.234, 1.938, 10.549], [8.358, 9.813, 5.904], [4.127, 9.036, 5.78], [3.829, 6.07, 5.698], [2.122, 2.226, 5.397], [6.258, 6.729, 10.674], [5.531, 0.512, 10.255], [5.762, 9.239, 5.607], [9.459, 8.92, 9.325], [-0.22, 6.953, 19.838], [6.814, 3.194, 18.179], [3.232, 4.602, 19.912], [3.28, 9.506, 22.032], [-0.221, 5.625, 23.512], [1.527, 1.67, 23.135], [5.085, 9.652, 15.785], [6.776, 4.262, 22.042], [7.021, 8.529, 18.173], [1.528, 6.922, 23.14], [8.518, 5.672, 21.56], [6.78, 8.07, 23.566], [8.516, 0.422, 21.548], [-0.222, 8.068, 23.562], [5.185, 1.973, 17.686], [-0.222, 4.259, 22.037], [6.624, 8.486, 16.222], [3.224, 9.752, 19.844], [8.54, 4.496, 17.878], [5.031, 8.392, 21.751], [6.627, 6.919, 19.319], [1.527, 5.671, 21.556], [8.683, 7.263, 17.89], [3.063, 8.653, 18.041], [6.776, 2.817, 23.564], [6.778, 9.508, 22.032], [8.524, 3.146, 21.748], [8.509, 5.841, 19.397], [8.527, 8.392, 21.748], [-0.223, 9.507, 22.033], [6.772, 0.375, 23.506], [1.102, 4.67, 17.791], [-0.219, 8.406, 18.49], [-0.236, 9.776, 19.965], [8.524, 1.671, 23.134], [5.026, 3.145, 21.75], [5.036, 0.645, 19.378], [5.029, 5.674, 21.558], [5.1, 9.599, 17.979], [6.846, 9.765, 19.863], [-0.24, 3.243, 18.283], [5.05, 2.49, 13.525], [3.279, 0.372, 23.505], [1.53, 3.142, 21.745], [-0.222, 2.815, 23.557], [1.511, 0.697, 19.381], [5.025, 0.422, 21.546], [3.278, 8.067, 23.562], [5.464, 4.689, 17.701], [1.528, 8.392, 21.748], [6.828, 4.41, 19.897], [5.03, 6.921, 23.144], [1.421, 7.335, 17.924], [5.0, 5.575, 19.415], [5.026, 1.668, 23.135], [-0.252, 4.466, 19.916], [3.626, 6.952, 18.938], [-0.23, 0.374, 23.504], [8.537, 0.679, 19.453], [1.348, 2.005, 17.587], [1.551, 5.773, 19.354], [1.316, 9.799, 17.908], [7.484, 2.989, 14.716], [3.27, 1.666, 19.135], [6.775, 5.625, 23.522], [8.527, 6.922, 23.144], [3.275, 2.814, 23.564], [3.278, 4.259, 22.039], [1.525, 0.42, 21.552], [-0.194, 1.798, 19.712], [3.278, 5.624, 23.514], [8.559, 2.005, 17.818], [5.221, 9.265, 13.754], [8.769, 0.244, 15.47], [2.98, 6.705, 12.388], [6.313, 9.182, 12.423], [3.281, 2.018, 17.063], [1.35, 9.384, 14.937], [8.663, 9.769, 17.978], [3.031, 5.703, 16.212], [6.68, 5.737, 15.318], [3.582, 8.326, 16.131], [3.407, 0.435, 16.37], [7.954, 8.343, 13.066], [10.103, 3.667, 14.38], [3.266, 3.054, 15.438], [4.372, 5.065, 14.023]]}, "run_times": ["melt and quench of 2 cells with the learned potential PET-MAD, 64 runs (159 atoms): 2,963 to 5,869 s each on 4 vCPUs (AMD EPYC, Intel Xeon).", "r²SCAN relaxation, 126 runs (159 atoms): 98 to 1,283 s each on 16 vCPUs (AMD EPYC, Intel Xeon).", "HSE06 single point, 4 runs (159 atoms): 597 to 708 s each on 16 vCPUs (AMD EPYC)."]}